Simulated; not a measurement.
{"material": "amorphous SiO₂/largely crystalline HfO₂ with an oxide layer of 75% Sn and 25% Nb", "family": "dipole layers between amorphous silica and largely crystalline hafnia", "design": {"dopant": "Sn", "codopant": "Nb", "share": 25}, "added_cations_1e14_per_cm2": {"Nb": 1.81, "Sn": 5.44}, "method": "Learned potentials made this structure. NEP89 quenched the two films, and PET-MAD relaxed them, and then, with every mass set to 25 u, melted the middle of the stack at 5000 K, held it at 3200 K for 4.5 ps, cooled it to 1400 K in 9 ps and then to 100 K, and relaxed it. r²SCAN at 500 eV (PAW, Γ point, dipole correction) then relaxed it for up to 12 steps, towards 0.12 eV/Å. Atoms tagged 0 stayed where the potentials put them, and those tagged 2 moved as one body. The undoped stacks' and crystalline oxides' values were calculated beforehand in the DFT code, with the same PAW files. A threshold shift is the vacuum step of a blank, which is the same stack with a layer of HfO₂, less this stack's.", "check_against_measurements": "This method missed its check: for six elements, differences between mean shifts were 0.32 V off, where 0.25 was allowed and predicting no change gives 0.44. That supports a large change's direction, and not its size. The other quantities are unchecked. No measured shift was compared for Nb. No measured shift was compared for Sn.", "limits": "There is no silicon channel, gate metal or fixed charge, and the layer was put at the interface by hand. The potentials have no explicit long-range electrostatics. PET-MAD's energies favour large dipoles more than r²SCAN's do, so it probably exaggerates differences between layers. The slab's free faces can set its gap. The melt's height is fixed by an assumed volume for each oxide, which the added thickness mostly repeats.", "note": "This is one small glass. Its step scatters from glass to glass by 0.6 to 1.2 V, depending on the layer, so only the mean of many is a prediction. A state's shares are as the DFT code divides it among the atoms, and another division would give other shares.", "zero_of_the_shifts": "The blank only adds HfO₂ to HfO₂, which should shift nothing, yet its vacuum step lies 0.26 ± 0.05 V from that of the stack with no layer, for an unknown cause. So the zero of these shifts is unsure by about that much, and those from the blank were mostly more negative than the measured ones. This layer's mean shift is negative from the blank and positive from the stack with no layer, so the calculation doesn't show which way it moves a threshold.", "threshold_shift_of_all_cells_V": {"mean": -0.129, "standard_error": 0.076, "cells": 112, "mean_from_the_stack_with_no_layer": 0.129}, "r2SCAN": {"vacuum_step_hafnia_less_silica_eV": -1.557, "slab_gap_eV": 3.238, "highest_filled_state_shares": {"O": 0.96, "Si": 0.0, "Hf": 0.04, "Sn": 0.0, "Nb": 0.0}, "lowest_empty_state_shares": {"O": 0.58, "Si": 0.04, "Hf": 0.02, "Sn": 0.33, "Nb": 0.03}, "threshold_shift_V": -0.028, "largest_force_left_eV_per_angstrom": 0.109, "dopants": {"Nb": {"effective_coordination_number": 5.23, "oxygen_bond_angstrom": 1.972, "share_of_its_oxygens_on_Si": 0.09, "share_of_its_oxygens_on_Hf": 0.73}, "Sn": {"effective_coordination_number": 4.93, "oxygen_bond_angstrom": 2.027, "share_of_its_oxygens_on_Si": 0.55, "share_of_its_oxygens_on_Hf": 0.36}}, "Si_O_Si_bridges": 40, "oxygens_on_one_Si": 16, "O_O_bonds": 0}, "structure_from_the_learned_potentials": {"cell_angstrom": [10.5, 10.5, 29.0], "elements": "O O Si O O O O Si O O O Si O O O Si O Si Si O O O O O O O Si O Si Si O O O Si O O Si O Si O Si O O O O Si O O Si O Si O O O O Si O O Si O O Si Si O O Si Si O Si Si O O O Hf O Hf O Hf Hf Hf Hf Hf O O O O O Hf O O O O O O O Hf O Hf O Hf O Hf O O Hf O Hf O Hf O O O Hf O O O O Hf O O O O O Hf O Hf Hf O O O Hf O Hf O O O O Hf O Hf O O O O O O O O O Sn O O Nb O Sn O O O Sn O Nb O O O O O Sn Sn Sn", "tags": "0111011001111001111101001101100101010000011001100000110001111011000011011112221212222212111212112221222111221211112221221212112112111111222221211111111111111111111111111", "positions_angstrom": [[8.967, 6.445, 8.115], [9.3, 6.938, 17.961], [0.632, 3.236, 13.416], [4.927, 6.74, 9.725], [9.405, 0.626, 8.002], [5.763, 6.961, 12.235], [9.265, 4.742, 10.258], [9.169, 3.607, 6.246], [5.308, 5.463, 5.288], [7.443, 4.812, 12.242], [9.15, 1.359, 15.038], [5.562, 7.619, 16.362], [3.506, 8.048, 11.594], [7.286, 8.563, 7.879], [1.901, 3.538, 7.528], [0.506, 0.319, 12.056], [8.232, 0.126, 10.245], [2.086, 4.359, 8.924], [9.602, 10.382, 9.413], [2.726, 9.517, 9.599], [4.008, 9.13, 7.368], [3.699, 4.63, 8.956], [6.119, 5.39, 7.72], [0.86, 5.498, 8.789], [3.973, 0.291, 11.429], [7.35, 0.01, 12.581], [3.455, 10.267, 8.364], [8.543, 2.453, 11.473], [2.993, 9.521, 11.208], [6.698, 5.622, 6.168], [3.082, 10.198, 5.206], [0.234, 0.447, 10.429], [2.336, 0.606, 7.54], [7.566, 1.837, 15.285], [7.866, 4.524, 5.821], [0.76, 1.769, 12.732], [9.377, 0.523, 6.375], [7.292, 7.122, 5.813], [1.704, 3.716, 5.926], [3.676, 7.601, 5.073], [1.979, 0.696, 5.945], [1.764, 9.825, 12.166], [4.488, 8.89, 16.486], [3.804, 6.419, 7.252], [4.608, 0.813, 8.886], [2.936, 4.0, 11.763], [5.841, 9.436, 10.429], [8.884, 2.026, 5.922], [8.414, 7.812, 8.79], [9.402, 3.874, 7.832], [4.685, 5.792, 8.444], [0.396, 0.261, 5.797], [1.991, 3.704, 10.43], [1.97, 4.074, 13.059], [2.661, 4.949, 5.363], [9.754, 5.168, 8.736], [0.123, 4.007, 5.564], [9.909, 4.1, 12.819], [7.648, 1.136, 11.379], [6.178, 1.599, 10.881], [7.898, 7.49, 10.29], [7.172, 8.71, 6.245], [8.757, 4.081, 11.673], [4.05, 2.88, 12.065], [8.358, 9.813, 5.876], [4.127, 9.036, 5.752], [3.829, 6.07, 5.67], [2.122, 2.226, 5.369], [4.433, 6.784, 11.274], [5.192, 0.423, 10.375], [5.762, 9.239, 5.579], [9.704, 8.814, 9.008], [0.696, 1.806, 19.969], [2.024, 3.372, 19.358], [3.416, 0.06, 18.006], [3.788, 9.407, 22.393], [0.287, 5.526, 23.873], [2.036, 1.571, 23.496], [4.04, 8.527, 18.59], [7.284, 4.163, 22.403], [5.583, 5.7, 19.688], [2.037, 6.823, 23.501], [9.027, 5.573, 21.921], [7.289, 7.971, 23.927], [9.024, 0.323, 21.91], [0.286, 7.969, 23.923], [7.232, 2.94, 16.402], [0.286, 4.16, 22.398], [0.286, 9.703, 20.35], [5.074, 6.858, 17.764], [7.242, 6.739, 19.794], [5.539, 8.293, 22.112], [4.391, 0.327, 14.113], [2.035, 5.572, 21.917], [8.877, 4.127, 18.375], [10.41, 8.511, 18.634], [7.284, 2.718, 23.925], [7.286, 9.409, 22.393], [9.033, 3.047, 22.109], [8.955, 5.71, 19.714], [9.036, 8.293, 22.109], [0.285, 9.408, 22.394], [7.281, 0.276, 23.867], [7.179, 4.253, 20.237], [7.243, 10.117, 17.639], [0.498, 4.494, 20.311], [9.032, 1.572, 23.495], [5.535, 3.046, 22.111], [2.005, 0.231, 19.646], [5.538, 5.575, 21.919], [8.764, 1.398, 17.84], [7.084, 0.263, 15.652], [0.213, 1.445, 16.48], [7.477, 1.648, 19.983], [3.788, 0.273, 23.866], [2.038, 3.044, 22.106], [0.287, 2.716, 23.918], [9.417, 0.82, 19.762], [5.534, 0.324, 21.907], [3.787, 7.968, 23.923], [5.893, 4.33, 18.07], [2.037, 8.293, 22.109], [4.331, 2.25, 15.712], [5.538, 6.822, 23.506], [9.869, 10.018, 12.828], [1.341, 4.704, 16.393], [5.534, 1.569, 23.496], [0.494, 0.044, 18.079], [3.57, 4.51, 20.263], [0.278, 0.276, 23.866], [5.145, 0.812, 19.773], [3.489, 3.348, 17.799], [1.998, 6.332, 19.987], [1.709, 0.535, 15.68], [5.859, 9.508, 19.016], [3.374, 1.791, 19.935], [7.283, 5.526, 23.883], [9.035, 6.824, 23.505], [3.783, 2.716, 23.925], [3.786, 4.16, 22.4], [2.033, 0.321, 21.913], [3.742, 9.729, 20.319], [3.786, 5.526, 23.875], [1.984, 8.229, 18.734], [3.964, 7.04, 20.014], [3.66, 5.446, 11.668], [0.263, 6.164, 15.791], [7.043, 8.237, 16.678], [5.295, 4.184, 14.444], [8.963, 7.021, 15.967], [8.636, 9.546, 18.999], [9.433, 8.989, 15.886], [4.59, 3.98, 16.521], [7.924, 5.604, 15.182], [4.924, 2.234, 13.692], [1.81, 5.328, 18.305], [6.011, 1.33, 18.031], [7.806, 8.103, 13.547], [3.636, 0.275, 15.945], [0.058, 7.076, 20.091], [7.415, 2.999, 18.449], [0.63, 3.189, 15.061], [3.216, 5.07, 15.884], [5.404, 6.807, 15.029], [0.932, 2.959, 17.563], [6.919, 2.193, 13.859], [7.065, 8.542, 11.716], [8.546, 9.854, 14.251], [6.516, 5.674, 13.787]]}, "structure_after_r2SCAN": {"cell_angstrom": [10.5, 10.5, 29.0], "elements": "O O Si O O O O Si O O O Si O O O Si O Si Si O O O O O O O Si O Si Si O O O Si O O Si O Si O Si O O O O Si O O Si O Si O O O O Si O O Si O O Si Si O O Si Si O Si Si O O O Hf O Hf O Hf Hf Hf Hf Hf O O O O O Hf O O O O O O O Hf O Hf O Hf O Hf O O Hf O Hf O Hf O O O Hf O O O O Hf O O O O O Hf O Hf Hf O O O Hf O Hf O O O O Hf O Hf O O O O O O O O O Sn O O Nb O Sn O O O Sn O Nb O O O O O Sn Sn Sn", "tags": "0111011001111001111101001101100101010000011001100000110001111011000011011112221212222212111212112221222111221211112221221212112112111111222221211111111111111111111111111", "positions_angstrom": [[8.967, 6.445, 8.115], [8.876, 7.11, 17.565], [0.572, 3.38, 13.237], [4.893, 6.813, 9.674], [9.405, 0.626, 8.002], [5.768, 7.049, 12.157], [9.191, 4.775, 10.21], [9.169, 3.607, 6.246], [5.308, 5.463, 5.288], [7.293, 4.792, 12.105], [8.92, 1.636, 14.748], [5.192, 7.786, 16.065], [3.475, 8.105, 11.618], [7.286, 8.563, 7.879], [1.901, 3.538, 7.528], [0.51, 0.425, 11.993], [8.269, 0.106, 10.262], [2.079, 4.38, 8.89], [9.62, 10.375, 9.394], [2.728, 9.549, 9.618], [4.008, 9.13, 7.368], [3.698, 4.634, 8.965], [6.119, 5.39, 7.72], [0.86, 5.498, 8.789], [4.033, 0.309, 11.424], [7.297, 0.039, 12.526], [3.455, 10.267, 8.364], [8.545, 2.473, 11.43], [2.993, 9.585, 11.224], [6.698, 5.622, 6.168], [3.082, 10.198, 5.206], [0.269, 0.466, 10.366], [2.336, 0.606, 7.54], [7.313, 2.028, 14.99], [7.866, 4.524, 5.821], [0.739, 1.915, 12.575], [9.377, 0.523, 6.375], [7.292, 7.122, 5.813], [1.704, 3.716, 5.926], [3.676, 7.601, 5.073], [1.979, 0.696, 5.945], [1.777, 9.953, 12.181], [4.041, 8.999, 16.151], [3.804, 6.419, 7.252], [4.608, 0.813, 8.886], [2.89, 4.096, 11.65], [5.861, 9.432, 10.404], [8.884, 2.026, 5.922], [8.414, 7.812, 8.79], [9.402, 3.874, 7.832], [4.685, 5.792, 8.444], [0.396, 0.261, 5.797], [1.911, 3.754, 10.379], [1.933, 4.2, 12.946], [2.661, 4.949, 5.363], [9.754, 5.168, 8.736], [0.123, 4.007, 5.564], [9.83, 4.239, 12.696], [7.641, 1.168, 11.326], [6.204, 1.618, 10.763], [7.929, 7.493, 10.303], [7.172, 8.71, 6.245], [8.653, 4.116, 11.592], [3.948, 2.909, 11.823], [8.358, 9.813, 5.876], [4.127, 9.036, 5.752], [3.829, 6.07, 5.67], [2.122, 2.226, 5.369], [4.413, 6.875, 11.218], [5.222, 0.42, 10.336], [5.762, 9.239, 5.579], [9.71, 8.806, 9.004], [0.235, 2.05, 19.66], [1.56, 3.627, 19.059], [3.05, 0.274, 17.695], [3.314, 9.652, 22.015], [-0.187, 5.77, 23.495], [1.561, 1.815, 23.118], [3.606, 8.722, 18.253], [6.81, 4.408, 22.025], [5.119, 5.904, 19.317], [1.563, 7.067, 23.123], [8.552, 5.818, 21.544], [6.814, 8.215, 23.55], [8.55, 0.567, 21.532], [-0.188, 8.213, 23.546], [6.872, 3.134, 16.048], [-0.188, 4.404, 22.02], [-0.168, 9.936, 19.974], [4.7, 7.057, 17.475], [6.788, 6.931, 19.437], [5.065, 8.537, 21.734], [4.241, 0.365, 13.995], [1.561, 5.817, 21.54], [8.419, 4.35, 18.026], [9.958, 8.77, 18.155], [6.81, 2.962, 23.548], [6.812, 9.654, 22.015], [8.559, 3.291, 21.732], [8.526, 5.966, 19.32], [8.561, 8.537, 21.731], [-0.189, 9.652, 22.017], [6.806, 0.52, 23.49], [6.669, 4.431, 19.857], [6.821, 10.332, 17.342], [0.013, 4.764, 19.942], [8.558, 1.817, 23.118], [5.06, 3.291, 21.734], [1.554, 0.46, 19.314], [5.063, 5.819, 21.542], [8.355, 1.644, 17.521], [6.914, 0.443, 15.358], [-0.105, 1.738, 16.234], [6.977, 1.83, 19.598], [3.314, 0.518, 23.488], [1.564, 3.288, 21.729], [-0.188, 2.961, 23.541], [8.984, 1.051, 19.435], [5.059, 0.568, 21.53], [3.312, 8.212, 23.546], [5.406, 4.495, 17.686], [1.562, 8.538, 21.731], [3.789, 2.446, 15.354], [5.064, 7.066, 23.128], [9.847, 10.171, 12.776], [1.025, 4.983, 16.118], [5.06, 1.813, 23.118], [0.086, 0.33, 17.76], [3.137, 4.732, 19.905], [-0.196, 0.52, 23.488], [4.682, 1.036, 19.372], [2.923, 3.616, 17.377], [1.512, 6.648, 19.649], [1.328, 0.718, 15.393], [5.413, 9.722, 18.686], [2.913, 2.031, 19.553], [6.809, 5.771, 23.506], [8.561, 7.068, 23.127], [3.309, 2.96, 23.548], [3.312, 4.404, 22.022], [1.559, 0.565, 21.535], [3.285, 9.958, 19.964], [3.312, 5.77, 23.497], [1.537, 8.512, 18.374], [3.502, 7.272, 19.677], [3.672, 5.515, 11.604], [-0.073, 6.385, 15.413], [6.644, 8.484, 16.339], [4.956, 4.241, 14.171], [8.618, 7.211, 15.552], [8.215, 9.771, 18.665], [9.227, 9.171, 15.881], [4.125, 4.199, 16.153], [7.672, 5.633, 14.986], [4.682, 2.252, 13.486], [1.4, 5.638, 17.99], [5.556, 1.526, 17.611], [7.922, 8.215, 13.574], [3.24, 0.448, 15.679], [-0.423, 7.358, 19.682], [6.978, 3.217, 18.095], [0.491, 3.362, 14.861], [2.879, 5.419, 15.536], [5.163, 6.842, 14.808], [0.429, 3.286, 17.325], [6.669, 2.307, 13.545], [7.11, 8.58, 11.69], [8.503, 10.073, 14.182], [6.28, 5.615, 13.622]]}, "run_times": ["melt and quench of 2 cells with the learned potential PET-MAD, 64 runs (169 atoms): 3,264 to 5,570 s each on 4 vCPUs (AMD EPYC, Intel Xeon).", "r²SCAN relaxation, 126 runs (169 atoms): 157 to 1,310 s each on 16 vCPUs (AMD EPYC, Intel Xeon).", "HSE06 single point, 3 runs (169 atoms): 434 to 859 s each on 16 vCPUs (AMD EPYC, Intel Xeon)."]}